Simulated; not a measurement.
{"material": "amorphous SiO₂/largely crystalline HfO₂ with an oxide layer of 75% Gd and 25% Be", "family": "dipole layers between amorphous silica and largely crystalline hafnia", "design": {"dopant": "Be", "codopant": "Gd", "share": 75}, "added_cations_1e14_per_cm2": {"Be": 1.81, "Gd": 5.44}, "method": "Learned potentials made this structure. NEP89 quenched the two films, and PET-MAD relaxed them, and then, with every mass set to 25 u, melted the middle of the stack at 5000 K, held it at 3200 K for 4.5 ps, cooled it to 1400 K in 9 ps and then to 100 K, and relaxed it. r²SCAN in VASP at 420 eV (PAW, Γ point, dipole correction) then relaxed it for up to 12 steps, towards 0.12 eV/Å. Atoms tagged 0 stayed where the potentials put them, and those tagged 2 moved as one body. A threshold shift is the vacuum step of a blank, which is the same stack with a layer of HfO₂, less this stack's. The learned potential is poor for open 4f shells, so it melted Y in place of Gd, and only the DFT relaxation tells the two apart. There Gd is trivalent, with its 4f electrons held in the core, so their levels are left out of the gap. Our DFT code has no PAW file of Eu, Gd or Yb with 4f in the core, so VASP calculated these cells. The undoped ones are our DFT code's.", "check_against_measurements": "This method missed its check: for six elements, differences between mean shifts were 0.32 V off, where 0.25 was allowed and predicting no change gives 0.44. That supports a large change's direction, and not its size. The other quantities are unchecked. No measured shift was compared for Be. Measured with Gd alone, in other stacks: about −0.35 V from a cap of unknown dose, though +0.11 V without the gate's silicon overlayer (Caraveo-Frescas et al., Applied Physics Letters, 2012).", "limits": "There is no silicon channel, gate metal or fixed charge, and the layer was put at the interface by hand. The potentials have no explicit long-range electrostatics. PET-MAD's energies favour large dipoles more than r²SCAN's do, so it probably exaggerates differences between layers. The slab's free faces can set its gap. The melt's height is fixed by an assumed volume for each oxide, which the added thickness mostly repeats.", "note": "This is one small glass. Its step scatters from glass to glass by 0.6 to 1.2 V, depending on the layer, so only the mean of many is a prediction. A state's shares are of its weight inside VASP's PAW spheres, and another division would give other shares.", "zero_of_the_shifts": "The blank only adds HfO₂ to HfO₂, which should shift nothing, yet its vacuum step lies 0.26 ± 0.05 V from that of the stack with no layer, for an unknown cause. So the zero of these shifts is unsure by about that much, and those from the blank were mostly more negative than the measured ones.", "threshold_shift_of_all_cells_V": {"mean": -0.339, "standard_error": 0.062, "cells": 125, "mean_from_the_stack_with_no_layer": -0.072}, "r2SCAN": {"vacuum_step_hafnia_less_silica_eV": -0.727, "slab_gap_eV": 4.273, "highest_filled_state_shares": {"O": 0.95, "Si": 0.0, "Hf": 0.05, "Gd": 0.0, "Be": 0.0}, "lowest_empty_state_shares": {"O": 0.15, "Si": 0.0, "Hf": 0.81, "Gd": 0.04, "Be": 0.0}, "threshold_shift_V": -0.04, "largest_force_left_eV_per_angstrom": 0.253, "dopants": {"Be": {"effective_coordination_number": 2.94, "oxygen_bond_angstrom": 1.553, "share_of_its_oxygens_on_Si": 0.5, "share_of_its_oxygens_on_Hf": 0.5}, "Gd": {"effective_coordination_number": 5.61, "oxygen_bond_angstrom": 2.297, "share_of_its_oxygens_on_Si": 0.41, "share_of_its_oxygens_on_Hf": 0.67}}, "Si_O_Si_bridges": 42, "oxygens_on_one_Si": 12, "O_O_bonds": 0}, "structure_from_the_learned_potentials": {"cell_angstrom": [10.5, 10.5, 29.0], "elements": "O Si Si O O Si Si O O Si O O O O O O Si Si O O O O O Si O O O O O Si O O Si Si Si O O O O O Si O Si O O Si O Si O O O O O O Si Si Si O Si O Si O O O O O Si Si Si O O O O O Hf O O O O O Hf O Hf O Hf O O O O Hf O O O O O Hf O Hf Hf O Hf O O Hf Hf O O O O Hf O O Hf O O Hf Hf O Hf Hf O Hf Hf O O O Hf O O O O Hf O Hf O O Hf Hf O O O O O O Gd Gd O O Gd Be O O Gd Gd O O O Be O Gd O O O", "tags": "1000100101101101111100110000111110100111001011001001100111001011001001112222122121212212112222211222212112121122122112121111112121122112221111111111111111111111111", "positions_angstrom": [[1.198, 2.985, 10.943], [0.858, 0.258, 6.74], [0.683, 7.931, 6.392], [0.767, 7.976, 8.023], [5.318, 0.441, 11.716], [5.648, 7.048, 6.647], [1.409, 3.101, 6.805], [4.985, 5.555, 12.299], [6.904, 7.275, 5.595], [2.882, 0.503, 13.852], [10.461, 9.451, 12.305], [8.52, 2.298, 8.268], [3.351, 1.8, 12.946], [4.211, 0.217, 14.761], [2.857, 6.079, 8.112], [2.517, 9.749, 12.878], [1.302, 5.794, 12.132], [4.435, 1.83, 11.672], [8.958, 7.468, 11.487], [1.823, 8.923, 10.438], [10.346, 3.455, 6.547], [1.143, 9.414, 5.858], [9.732, 5.192, 17.62], [9.259, 9.051, 11.252], [4.306, 6.373, 5.991], [8.108, 4.556, 7.046], [7.948, 8.412, 7.679], [8.141, 2.042, 5.795], [7.955, 9.968, 11.536], [7.892, 2.744, 9.678], [7.572, 5.031, 11.97], [6.218, 4.432, 14.553], [5.08, 6.982, 11.552], [8.178, 8.204, 6.059], [6.646, 0.1, 10.819], [1.36, 10.481, 8.263], [1.685, 6.778, 5.864], [3.489, 1.859, 10.332], [6.25, 9.571, 9.639], [1.392, 7.353, 12.666], [8.206, 0.493, 6.348], [6.148, 6.028, 7.795], [10.33, 3.425, 11.706], [6.993, 0.261, 7.443], [2.206, 4.858, 13.069], [1.471, 8.847, 12.035], [1.627, 2.932, 8.392], [8.802, 3.104, 6.871], [9.892, 9.36, 9.779], [5.395, 8.51, 7.376], [6.852, 3.969, 9.297], [9.075, 3.084, 10.72], [4.018, 6.942, 10.323], [9.749, 0.4, 6.862], [2.838, 5.842, 6.518], [2.396, 2.998, 9.846], [7.927, 6.312, 10.972], [6.515, 7.085, 10.816], [6.639, 9.308, 8.112], [1.596, 1.596, 6.172], [9.663, 5.89, 16.153], [2.412, 4.269, 6.232], [4.93, 8.158, 12.633], [7.012, 1.547, 10.241], [9.667, 7.594, 5.869], [8.064, 9.692, 5.354], [2.994, 5.864, 9.697], [0.899, 9.18, 9.114], [7.376, 5.182, 8.364], [8.361, 5.942, 9.428], [1.601, 0.794, 14.775], [3.377, 4.296, 9.881], [4.527, 6.577, 21.835], [4.197, 8.326, 23.646], [3.049, 10.077, 23.22], [7.006, 4.827, 23.6], [6.389, 1.398, 17.526], [9.45, 8.33, 23.643], [7.049, 10.08, 21.64], [0.83, 1.505, 19.944], [0.385, 1.327, 22.114], [10.124, 2.413, 16.854], [5.642, 4.826, 22.122], [7.024, 9.95, 14.168], [3.052, 3.076, 23.218], [1.754, 4.832, 23.596], [4.914, 9.678, 17.653], [7.055, 6.571, 21.638], [5.946, 4.714, 20.067], [6.259, 10.171, 19.092], [4.525, 3.077, 21.827], [4.523, 10.079, 21.836], [9.776, 6.58, 21.83], [1.752, 1.327, 23.586], [9.449, 4.832, 23.646], [1.674, 10.027, 19.412], [5.773, 8.392, 19.986], [8.305, 6.577, 23.223], [5.64, 1.329, 22.125], [9.447, 1.323, 23.642], [8.303, 3.078, 23.228], [8.126, 10.127, 18.438], [1.799, 3.081, 21.634], [2.632, 2.744, 19.684], [6.208, 5.731, 16.141], [7.055, 3.077, 21.642], [4.349, 3.039, 18.366], [9.775, 3.081, 21.838], [3.073, 0.865, 18.849], [6.436, 3.062, 19.015], [9.769, 10.077, 21.825], [7.008, 8.326, 23.592], [10.194, 3.569, 18.602], [1.799, 10.074, 21.633], [1.804, 6.576, 21.634], [3.397, 4.643, 17.406], [6.326, 6.558, 19.432], [4.194, 1.331, 23.646], [3.816, 7.959, 17.238], [3.051, 6.576, 23.221], [1.703, 3.409, 18.051], [5.376, 9.069, 14.327], [1.853, 6.443, 19.541], [5.353, 3.101, 12.064], [0.418, 4.945, 19.985], [8.432, 2.6, 18.829], [0.39, 4.831, 22.119], [2.238, 6.311, 17.56], [1.756, 8.329, 23.59], [6.598, 4.305, 17.446], [0.421, 8.196, 19.941], [8.303, 10.076, 23.222], [7.006, 1.331, 23.601], [8.443, 1.288, 17.026], [2.877, 8.339, 19.079], [4.196, 4.823, 23.641], [0.389, 8.33, 22.115], [5.638, 8.328, 22.122], [10.363, 4.843, 15.119], [5.736, 1.34, 20.023], [3.087, 4.868, 19.641], [7.718, 7.025, 18.239], [0.587, 9.831, 17.772], [5.554, 7.751, 15.775], [8.3, 4.003, 14.137], [4.24, 1.256, 16.952], [9.112, 10.314, 15.782], [2.722, 8.688, 15.835], [9.405, 8.353, 18.301], [8.074, 0.382, 14.715], [3.106, 3.104, 15.796], [10.33, 5.056, 12.0], [0.922, 2.92, 15.152], [4.077, 4.19, 13.956], [8.161, 5.875, 15.49], [10.12, 2.784, 13.175], [10.151, 7.435, 16.337], [6.06, 4.501, 11.983], [1.623, 5.994, 10.533], [0.664, 9.345, 15.664], [7.964, 1.93, 15.112], [4.925, 6.301, 17.989], [4.168, 5.478, 15.74]]}, "structure_after_r2SCAN": {"cell_angstrom": [10.5, 10.5, 29.0], "elements": "O Si Si O O Si Si O O Si O O O O O O Si Si O O O O O Si O O O O O Si O O Si Si Si O O O O O Si O Si O O Si O Si O O O O O O Si Si Si O Si O Si O O O O O Si Si Si O O O O O Hf O O O O O Hf O Hf O Hf O O O O Hf O O O O O Hf O Hf Hf O Hf O O Hf Hf O O O O Hf O O Hf O O Hf Hf O Hf Hf O Hf Hf O O O Hf O O O O Hf O Hf O O Hf Hf O O O O O O Gd Gd O O Gd Be O O Gd Gd O O O Be O Gd O O O", "tags": "1000100101101101111100110000111110100111001011001001100111001011001001112222122121212212112222211222212112121122122112121111112121122112221111111111111111111111111", "positions_angstrom": [[1.207, 2.986, 10.917], [0.858, 0.258, 6.74], [0.683, 7.931, 6.392], [0.767, 7.976, 8.023], [5.29, 0.437, 11.655], [5.648, 7.048, 6.647], [1.409, 3.101, 6.805], [4.955, 5.537, 12.117], [6.904, 7.275, 5.595], [2.794, 0.717, 13.691], [10.486, 9.484, 12.325], [8.52, 2.298, 8.268], [3.306, 1.938, 12.732], [4.101, 0.471, 14.616], [2.857, 6.079, 8.112], [2.514, 9.855, 12.818], [1.258, 5.84, 12.114], [4.466, 1.855, 11.533], [9.018, 7.481, 11.488], [1.841, 8.931, 10.42], [10.346, 3.455, 6.547], [1.143, 9.414, 5.858], [9.545, 5.615, 17.274], [9.278, 9.069, 11.268], [4.306, 6.373, 5.991], [8.108, 4.556, 7.046], [7.948, 8.412, 7.679], [8.141, 2.042, 5.795], [7.973, 9.98, 11.558], [7.879, 2.736, 9.666], [7.559, 5.03, 11.912], [6.101, 4.498, 14.492], [5.073, 7.007, 11.463], [8.178, 8.204, 6.059], [6.657, 0.084, 10.826], [1.36, 10.481, 8.263], [1.685, 6.778, 5.864], [3.524, 1.849, 10.192], [6.282, 9.553, 9.643], [1.399, 7.397, 12.664], [8.206, 0.493, 6.348], [6.148, 6.028, 7.795], [10.316, 3.472, 11.624], [6.993, 0.261, 7.443], [2.049, 4.844, 13.088], [1.502, 8.877, 12.01], [1.627, 2.932, 8.392], [8.802, 3.104, 6.871], [9.905, 9.381, 9.794], [5.395, 8.51, 7.376], [6.852, 3.969, 9.297], [9.08, 3.103, 10.648], [4.136, 6.956, 10.143], [9.749, 0.4, 6.862], [2.838, 5.842, 6.518], [2.405, 2.998, 9.82], [7.954, 6.343, 10.984], [6.576, 7.196, 10.913], [6.639, 9.308, 8.112], [1.596, 1.596, 6.172], [9.462, 6.159, 15.728], [2.412, 4.269, 6.232], [4.674, 8.116, 12.53], [7.034, 1.518, 10.225], [9.667, 7.594, 5.869], [8.064, 9.692, 5.354], [3.043, 5.875, 9.68], [0.899, 9.18, 9.114], [7.376, 5.182, 8.364], [8.334, 5.978, 9.42], [1.473, 1.059, 14.525], [3.381, 4.299, 9.879], [4.021, 6.729, 21.442], [3.691, 8.478, 23.252], [2.542, 10.229, 22.827], [6.5, 4.979, 23.206], [6.091, 1.659, 17.288], [8.944, 8.482, 23.25], [6.542, 10.232, 21.247], [0.368, 1.667, 19.556], [-0.122, 1.479, 21.72], [9.517, 2.859, 16.317], [5.135, 4.978, 21.728], [6.693, 9.793, 14.016], [2.545, 3.229, 22.824], [1.247, 4.984, 23.203], [4.626, 9.842, 17.473], [6.548, 6.723, 21.245], [5.471, 4.894, 19.744], [5.958, 10.294, 18.91], [4.018, 3.229, 21.434], [4.017, 10.232, 21.442], [9.27, 6.733, 21.437], [1.246, 1.479, 23.193], [8.943, 4.984, 23.253], [1.267, 10.2, 19.064], [5.415, 8.483, 19.642], [7.798, 6.729, 22.83], [5.133, 1.481, 21.731], [8.941, 1.475, 23.248], [7.797, 3.23, 22.835], [7.801, 10.385, 18.237], [1.293, 3.233, 21.24], [2.145, 2.934, 19.331], [6.042, 5.947, 15.967], [6.548, 3.23, 21.248], [3.992, 3.249, 18.168], [9.269, 3.233, 21.444], [2.661, 1.062, 18.615], [6.095, 3.232, 18.826], [9.263, 10.229, 21.432], [6.502, 8.479, 23.198], [9.783, 3.863, 18.149], [1.293, 10.226, 21.239], [1.297, 6.729, 21.24], [3.145, 4.852, 17.158], [6.034, 6.674, 19.084], [3.687, 1.484, 23.252], [3.53, 8.135, 17.038], [2.545, 6.728, 22.828], [1.277, 3.56, 17.61], [4.955, 9.129, 14.195], [1.374, 6.641, 19.142], [5.421, 3.093, 11.913], [-0.037, 5.078, 19.621], [8.108, 2.816, 18.54], [-0.116, 4.983, 21.725], [1.956, 6.517, 17.209], [1.25, 8.481, 23.197], [6.393, 4.619, 17.381], [-0.052, 8.378, 19.507], [7.796, 10.228, 22.829], [6.499, 1.483, 23.207], [8.058, 1.468, 16.769], [2.459, 8.511, 18.801], [3.69, 4.975, 23.247], [-0.118, 8.483, 21.722], [5.131, 8.48, 21.728], [10.191, 5.108, 14.756], [5.308, 1.482, 19.681], [2.583, 5.045, 19.286], [7.269, 7.256, 17.732], [0.37, 10.043, 17.334], [5.24, 7.885, 15.652], [8.148, 3.919, 14.114], [3.942, 1.413, 16.782], [8.762, 10.331, 15.691], [2.61, 8.928, 15.528], [9.001, 8.636, 17.669], [7.671, 0.259, 14.598], [2.983, 3.253, 15.626], [10.313, 5.112, 11.814], [0.833, 3.229, 14.966], [4.044, 4.193, 13.812], [7.93, 6.05, 15.183], [10.042, 2.84, 13.076], [9.929, 7.703, 15.777], [6.059, 4.507, 11.84], [1.719, 6.07, 10.561], [0.497, 9.562, 15.208], [7.505, 1.807, 14.853], [4.556, 6.472, 17.774], [4.031, 5.597, 15.519]]}, "run_times": ["melt and quench of 2 cells with the learned potential PET-MAD, 64 runs (163 atoms): 2,070 to 7,181 s each on 4 vCPUs (AMD EPYC, Intel Xeon).", "r²SCAN relaxation in VASP, 127 runs (163 atoms): 736 to 7,932 s each on 16 vCPUs (AMD EPYC, Intel Xeon).", "HSE06 single point in VASP, 4 runs (163 atoms): 1,262 to 3,246 s each on 16 vCPUs (AMD EPYC)."]}